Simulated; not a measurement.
{"formula": "Mg2Ti3O8", "space_group": "P6_3mc", "property": "point defect", "of": {"defect": "Nb on Ti's site"}, "method": {"name": "HSE06 supercell at one k-point, with the atoms held where r²SCAN left them after a search in PBEsol, and corrected for its size", "program": "VASP 6.6.1, with our DFT code for the band gap and the permittivities, and pydefect 0.10.1 for the correction"}, "notes": ["Charges from +1 to −1 were calculated, in a supercell of 78 atoms whose images lie 10.2 Å apart. There, at one mean-value k-point, away from Γ, VASP relaxed ten defect structures with PBEsol, and then, with r²SCAN, the best at each charge that the defect held. A relaxation stops, often at its first step in the second functional, once it is predicted to gain under 4 meV more in the first or 8 meV in the second, and that gain is counted. One that runs out of steps may have up to 50 meV left. The size correction (after Kumagai and Oba) uses a static permittivity of 8 to 83 by axis.", "Only the nearest neighbours are listed, so longer bonds may be left out.", "In such a compound of Ti, HSE06's gap may be too wide as well as too narrow, and the levels' depths err with it.", "The remaining notes are on the crystal's structure and ground state.", "In a wide-gap oxide of Ti, V, Nb, Ta, Mo or W, the gap in r²SCAN is typically 0 to 15% below the measured edge of absorption, by our tests."], "caution": "Some of these results are doubtful; see the notes after them.", "structure": {"cell": {"a": 5.915, "c": 9.341}, "sites": [["Mg", "2b", "1/3", "2/3", 0], ["Mg", "2b", "1/3", "2/3", 0.3931], ["Ti", "6c", 0.1628, 0.8372, 0.6726], ["O", "2a", 0, 0, 0.0649], ["O", "2b", "1/3", "2/3", 0.7856], ["O", "6c", 0.1634, 0.8366, 0.2713], ["O", "6c", 0.4811, 0.5189, 0.5503]], "relaxed_in": "r²SCAN", "starting_structure": "a calculated one from the Materials Project"}, "values": {"host_band_gap_eV": 4.39, "stable_charges": [1, 0], "further_charges_may_be_stable": true, "transition_levels": [{"charges": "+1/0", "above_valence_band_eV": 3.71, "below_conduction_band_eV": 0.68}]}, "ground_state": {"method": "r²SCAN", "program": "our DFT code", "energy_above_hull_meV_per_atom": 48, "magnetic_order": "none"}, "notes_on_the_results": {"notes": ["VASP then ran HSE06 on two of the defect's structures and on the perfect cell, with the atoms held. Those are the states that were stable in r²SCAN or might become so, with any other spin that lay lowest in PBEsol but that neither of the two could hold, and the hybrid hasn't tested any other charge. The valence-band top is the perfect cell's highest level, moved by r²SCAN's step from its k-point to the true top, and the gap of 4.4 eV is HSE06's by our DFT code.", "As the Fermi level rises through the gap, the defect's charge goes from +1 to 0. (+1/0) lies 3.71 eV above the valence-band top and 0.68 eV below the conduction-band bottom. No negative state was found to be stable in the gap (but no starting structure put a second electron into the first one's distortion).", "Counting from the valence-band top, the study from r²SCAN's energies, in the same gap, has (+1/0) at 3.50 eV. That study's energy at a charge of 0 isn't plain r²SCAN's, whose self-interaction tends to spread a carrier. The trapped electron's energy is taken from its orbital, as calculated in the same structure without that carrier.", "At a charge of +1, it has 6 O at 1.94 to 2.06 Å, where Ti had 6 O at 1.91 to 2.04 Å. At a charge of 0, with one unpaired electron and 62% of the atoms' spin on one Ti, it has 6 O at 1.94 to 2.13 Å, where Ti had 6 O at 1.91 to 2.04 Å.", "With self-interaction taken out, the study in r²SCAN traps an electron 0.89 eV from the conduction-band bottom, at a charge of 0. Methods can differ by half an eV or more on such a carrier, even on one structure.", "Where Nb has a partly filled d or f shell, its levels are less sure, since its structures and spins come from semilocal functionals, and a hybrid too can misplace such a shell. At a charge of −1 the extra electrons spread widely from each of the search's usual starting structures that settled in PBEsol, whose conduction band lies too low. So four distorted starting structures were relaxed again at a k-point where that band lies 0.14 eV higher. None gave a settled structure with those electrons localised in the gap. A DX centre isn't ruled out.", "The remaining notes are on the crystal's structure and ground state.", "Learned potentials relaxed some other structures of this formula and put them higher, and DFT didn't calculate them, so one may still be lower."], "on_the_method": {"known_error": "Twenty donors' levels were 0.13 eV from measured ones on average, but the eight deeper than 0.1 eV were 0.3 off and the worst 1.2."}}, "run_times": {"this_property": ["Our DFT code, r²SCAN single point (26 atoms, 48 k-points): 7 s on 4 vCPUs (Intel Xeon 6975P-C).", "Our DFT code, HSE06 single point with band energies (26 atoms, 32 k-points, bands at 1 k-point): 62 s on 16 vCPUs (AMD EPYC).", "Our DFT code, r²SCAN single point with band energies (26 atoms, 75 k-points, bands at 4 k-points): 15 s on 4 vCPUs (Intel Xeon 6975P-C).", "Our DFT code, r²SCAN DFPT Γ-point phonons, permittivity and Born charges with their ground state (26 atoms, 48 k-points, further k-points of its own for the field's response): 72 s on 16 vCPUs (AMD EPYC).", "pydefect, finite-size charge corrections, 18 runs: 2 to 3 s each on 4 vCPUs (Intel Xeon), summing to 37 s.", "Its runs, timed or not, include those on the perfect crystal, and the semilocal search for the defect's structures."]}}